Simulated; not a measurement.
{"formula": "K2HfI2Br4", "space_group": "I4/mmm", "property": "Bader charges", "method": {"name": "r²SCAN+rVV10, with Bader's analysis of the density", "program": "our DFT code", "known_error": "In our tests on over 100 crystals, our DFT code's and VASP's mean charges of an element differed by 0.01 e in the median, and by about 0.3 e at most, in perchlorates, where our DFT code's match a calculation with all the electrons."}, "notes": ["A Bader charge is not an oxidation state: in a salt it's usually smaller, and in an alloy it also counts how the atoms share the space.", "Our own script averages the atoms' charges, and gives any maximum of the density on a bond between two like atoms of a non-metal or metalloid to those atoms.", "The values leave out spin–orbit coupling.", "The remaining notes are on the crystal's structure and ground state.", "The gap of a halide in r²SCAN+rVV10 is typically 25 to 35% too narrow, by our tests.", "With spin–orbit coupling a gap in r²SCAN+rVV10 is usually too narrow, so it needn't be nearer the real one than the gap without."], "structure": {"cell": {"a": 7.452, "c": 11.371}, "sites": [["K", "4d", 0, 0.5, 0.25], ["Hf", "2a", 0, 0, 0], ["I", "4e", 0, 0, 0.252], ["Br", "8h", 0.2456, 0.2456, 0]], "relaxed_in": "r²SCAN+rVV10", "starting_structure": "a calculated one from the Alexandria database"}, "values": {"mean_charges_e": {"K": 0.88, "Hf": 2.25, "I": -0.64, "Br": -0.68}, "mean_basin_volumes_Å3": {"K": 24.5, "Hf": 12.8, "I": 48.6, "Br": 39.2}}, "ground_state": {"method": "r²SCAN+rVV10", "program": "our DFT code", "energy_above_hull_meV_per_atom": 26, "magnetic_order": "none"}, "run_times": {"this_property": ["Our DFT code, r²SCAN+rVV10 single point with Bader charges (9 atoms, 5×5×5 k-mesh): 30 s on 4 vCPUs (Intel Xeon)."]}}